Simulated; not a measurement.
{"formula": "MgCu2", "space_group": "Fd-3m", "property": "relaxed structure and ground state", "method": {"name": "rev-vdW-DF2", "program": "VASP 6.6.1", "in_general": "The crystal is relaxed with density functional theory in VASP, a plane-wave PAW code, using rev-vdW-DF2, a nonlocal van der Waals functional, with spin. DFT starts from a learned potential's guess (PET-MAD or PET-OMat) where that lies near the starting structure, and from the starting structure too where the guess goes far. A few collinear magnetic orders are tried wherever a moment survives, and the relaxation keeps the starting symmetry unless such an order lowers it. All this is at 0 K, for perfectly ordered crystals, without zero-point energy, spin–orbit coupling or a Hubbard U. VASP gives the energies, forces and stresses, and our own optimiser moves the atoms and the cell, with the stress corrected for the finite cutoff."}, "values": {"volume_Å3_per_atom": 14.36, "density_g_per_cm3": 5.84, "formation_energy_eV_per_atom": -0.144, "band_gap_eV": 0.0, "magnetic_order": "none"}, "structure": {"origin_choice": 2, "cell": {"a": 7.011}, "sites": [["Mg", "8a", 0.125, 0.125, 0.125], ["Cu", "16d", 0.5, 0.5, 0.5]], "relaxed_in": "rev-vdW-DF2", "starting_structure": "a measured one from the Crystallography Open Database", "before_relaxation": {"space_group": "Fd-3m", "origin_choice": 2, "cell": {"a": 7.021}, "sites": [["Mg", "8a", 0.125, 0.125, 0.125], ["Cu", "16d", 0.5, 0.5, 0.5]]}}, "measured": ["Measured at an unlisted temperature: a = 7.021 Å (Zeitschrift für Metallkunde 43, 396, 1952; COD 1524810). The relaxed volume is 0.4% smaller."], "notes_on_the_results": {"notes": ["Relaxed MgCu₂: space group Fd-3m, 6 atoms in the primitive cell, 14.36 Å³ per atom, 5.84 g/cm³", "Neighbours: Mg has 12 Cu at 2.91 Å and 4 Mg at 3.04 Å. Cu has 6 Cu at 2.48 Å and 6 Mg at 2.91 Å [icosahedron].", "Formation energy: −0.144 eV per atom, from hcp Mg (space group P6_3/mmc) and fcc Cu (space group Fm-3m).", "Magnetism: no moments. No lower state came from starting with parallel spins.", "Band gap (rev-vdW-DF2): none, so it is a metal. The density of states at the Fermi level, averaged over about 0.1 eV, is 0.38 per eV per atom."]}, "run_times": {"this_calculation": ["VASP, rev-vdW-DF2 single point, 4 runs (6 atoms): from 18 s (7×7×7 k-mesh, light settings) to 31 s (7×7×7 k-mesh, spin-polarised, light settings) on 16 vCPUs, summing to 1.7 min.", "The learned potential PET-OMat, finite-difference Hessian to precondition DFT's relaxation (6 atoms): 9 s on 4 vCPUs (AMD EPYC).", "VASP, rev-vdW-DF2 relaxation (6 atoms, 6×6×6 k-mesh, 3 steps): 52 s on 16 vCPUs (Intel Xeon).", "VASP, rev-vdW-DF2 single point with band energies (6 atoms, 8×8×8 k-mesh, bands at 68 k-points): 47 s on 16 vCPUs (Intel Xeon).", "Together these used 54 vCPU-minutes."]}}